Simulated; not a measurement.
{"formula": "SrSnF6", "space_group": "Fm-3m", "property": "point defect", "of": {"defect": "Sb on Sn's site"}, "method": {"name": "HSE06 supercell at one k-point, with the atoms held where r²SCAN left them after a search in PBEsol, and corrected for its size", "program": "VASP 6.6.1, with our DFT code for the band gap and the permittivities, and pydefect 0.10.1 for the correction"}, "notes": ["Charges from +1 to −1 were calculated, in a supercell of 48 atoms whose images lie 10.7 Å apart. There, at one mean-value k-point, away from Γ, VASP relaxed ten defect structures with PBEsol, and then, with r²SCAN, the best at each charge that the defect held. A relaxation stops, often at its first step in the second functional, once it is predicted to gain under 4 meV more in the first or 8 meV in the second, and that gain is counted. One that runs out of steps may have up to 50 meV left. The size correction (after Kumagai and Oba) uses a static permittivity of 4.3.", "VASP then ran HSE06 on three of the defect's structures and on the perfect cell, with the atoms held. Those are the states that were stable in r²SCAN or might become so, and the hybrid hasn't tested any other charge. The valence-band top is the perfect cell's highest level, moved by r²SCAN's step from its k-point to the true top, and the gap of 8.1 eV is HSE06's by our DFT code. These values leave out spin–orbit coupling, which hardly changes the ground state's gap.", "Only the nearest neighbours are listed, so longer bonds may be left out.", "The remaining notes are on the crystal's structure and ground state.", "The gap of a halide in r²SCAN is typically 25 to 35% too narrow, by our tests."], "caution": "Some of these results are doubtful; see the notes after them.", "structure": {"cell": {"a": 8.756}, "sites": [["Sr", "4a", 0, 0, 0], ["Sn", "4b", 0.5, 0.5, 0.5], ["F", "24e", 0.275, 0, 0]], "relaxed_in": "r²SCAN", "starting_structure": "a calculated one, made by putting other elements into a structure from the Materials Project or the Crystallography Open Database and relaxing it with the learned potential PET-OMat"}, "values": {"host_band_gap_eV": 8.1, "stable_charges": [1, 0, -1], "transition_levels": [{"charges": "+1/0", "above_valence_band_eV": 5.61, "below_conduction_band_eV": 2.48}, {"charges": "0/-1", "above_valence_band_eV": 5.91, "below_conduction_band_eV": 2.19}]}, "ground_state": {"method": "r²SCAN", "program": "our DFT code", "energy_above_hull_meV_per_atom": 16, "magnetic_order": "none"}, "notes_on_the_results": {"notes": ["As the Fermi level rises through the gap, the defect's charge goes from +1 to 0, then −1. (+1/0) lies 5.61 eV above the valence-band top and 2.48 eV below the conduction-band bottom. (0/−1) lies 5.91 eV above the valence-band top and 2.19 eV below the conduction-band bottom.", "Counting from the valence-band top, the study from r²SCAN's energies, in the same gap, has (+1/0) at 5.56 eV; (0/−1) at 5.96 eV.", "At a charge of +1, it has 6 F at 1.89 Å, where Sn had 6 F at 1.97 Å. At a charge of 0, with one unpaired electron and 39% of the atoms' spin on one Sb, it has 6 F at 2.02 Å, where Sn had 6 F at 1.97 Å. At a charge of −1, it has 6 F at 2.02 to 2.42 Å, where Sn had 6 F at 1.97 Å, and 2 F atoms have moved 0.8 to 0.9 Å off their sites.", "HSE06 often makes so wide a gap too narrow, by a few tenths of an eV or, in the widest, by over 2 eV, so levels may lie further from one edge or both than is given, and one just inside the true gap may be missed.", "The remaining notes are on the crystal's structure and ground state.", "The crystal lies 16 meV per atom above another structure of this formula, one from our own calculations in space group P4_2/m."], "on_the_method": {"known_error": "Twenty donors' levels were 0.13 eV from measured ones on average, but the eight deeper than 0.1 eV were 0.3 off and the worst 1.2."}}, "run_times": {"this_property": ["Our DFT code, HSE06 single point (8 atoms, 3×3×3 k-mesh): 7 s on 16 vCPUs (AMD EPYC).", "Our DFT code, r²SCAN single point with band energies (8 atoms, 5×5×5 k-mesh, bands at 4 k-points): 7 s on 4 vCPUs (AMD EPYC).", "Our DFT code, r²SCAN DFPT Γ-point phonons, permittivity and Born charges with their ground state (8 atoms, 4×4×4 k-mesh, further k-points of its own for the field's response): 36 s on 4 vCPUs (AMD EPYC).", "pydefect, finite-size charge corrections, 11 runs: 2 s each on 4 vCPUs (AMD EPYC), summing to 22 s.", "Its runs, timed or not, include those on the perfect crystal, and the semilocal search for the defect's structures."]}}